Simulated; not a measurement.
{"formula": "HfAl3", "space_group": "I4/mmm", "property": "surface energy and work function", "of": {"face": "(0 0 1)", "terminations": ["Al, with Hf at 0.10 Å beneath it as cut", "2 Al, with Al at 2.13 Å beneath it as cut"]}, "method": {"name": "r²SCAN on a slab", "program": "our DFT code", "known_error": "In our r²SCAN tests, work functions were 0.2 eV too low on average and up to 0.7 (37 faces of 16 crystals), and five elements' mean surface energies within 21% of measurement; compounds' are untested."}, "notes": ["The surface stress is rough: in our test on one face of a metal, it went from 0.8 to 1.9 N/m with the mesh and the thickness.", "The cut breaks 25.3 Al–Al (2.92 Å) and 25.3 Hf–Al (2.99 Å) bonds per nm², for the two new faces together.", "The slab's two sides differ, so its energy and stress are their means, and any pair of numbers is in the order of the terminations.", "The slab is bare and stoichiometric. A learned potential (PET-OMat) chose its cut and starting positions, from which r²SCAN relaxed it, with its middle held. A reconstruction may have been missed, and no other thickness was tried.", "The values leave out spin–orbit coupling."], "caution": "The crystal's structure or ground state is in some doubt; see the notes after the results.", "structure": {"cell": {"a": 3.974, "c": 17.07}, "sites": [["Hf", "4e", 0, 0, 0.1194], ["Al", "4c", 0, 0.5, 0], ["Al", "4d", 0, 0.5, 0.25], ["Al", "4e", 0, 0, 0.3749]], "relaxed_in": "r²SCAN", "starting_structure": "a calculated one from the Materials Project", "slab": {"atoms": 16, "thickness_A": 17.1, "surface_cell": {"a": 3.97, "b": 3.97, "gamma": 90.0}}}, "values": {"mean_surface_energy_J_per_m2": 1.75, "work_function_eV": [4.19, 4.22], "mean_tensile_surface_stress_averaged_over_directions_N_per_m": 0.2, "outer_atoms_move_out_from_slab_middle_A": [{"Al": 0.04}, {"Al": -0.09}]}, "ground_state": {"method": "r²SCAN", "program": "our DFT code", "energy_above_hull_meV_per_atom": 0, "magnetic_order": "none"}, "notes_on_the_results": {"notes": ["The remaining notes are on the crystal's structure and ground state.", "Only estimates put some other structures of this formula higher, so one may still be lower. They rest partly on a stored DFT result in ABINIT's r²SCAN, shifted by a fit to the scale of our DFT code's r²SCAN, and partly on a structure that a learned potential relaxed, and DFT didn't."]}, "run_times": {"this_property": ["The learned potential PET-OMat, first guess at the structure, which DFT may not use (8 atoms): 11 s on 4 vCPUs (Intel Xeon).", "The learned potential PET-OMat, screening and relaxations of candidate slabs, 3 runs (at most 112 atoms): from 32 s (1 face) to 2.2 min (14 faces) on 16 vCPUs, summing to 3.5 min.", "Our DFT code, r²SCAN relaxation in a fixed cell, 5 runs (cell with vacuum): from 18 s (16 atoms, 100 k-points, 4 steps) to 2.7 min (48 atoms, 25 k-points, 7 steps) on 16 vCPUs (AMD EPYC), summing to 6.0 min.", "Our DFT code, r²SCAN single point, 7 runs: from 34 s (8 atoms, 1,680 k-points) to 2.0 min (48 atoms, 49 k-points, cell with vacuum) on 16 vCPUs (AMD EPYC), summing to 8.3 min.", "Our DFT code, r²SCAN single point, 3 runs: from 37 s (16 atoms, 196 k-points, cell with vacuum) to 2.5 min (8 atoms, 1,666 k-points) on 4 vCPUs (AMD EPYC), summing to 3.8 min.", "Together these used 5.0 vCPU-hours.", "These runs were for 5 cuts of its faces together."]}}